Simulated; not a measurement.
{"title": "Na dissolved in ε-TaN", "series": ["Guests in ε-TaN, between the sites", "Guests in ε-TaN, on the Ta site", "Na in conducting nitrides, between the sites", "Na in conducting nitrides, on a metal's site"], "method": "Plane-wave PAW DFT in our DFT code, in a neutral periodic cell of the ideal crystal, of fixed size, at 0 K, with no zero-point energy or spin–orbit coupling. The learned potential PET-OMat-S 1.0 proposed starting structures, and gives none of the values. r²SCAN relaxed them with quicker settings: a 2×2×2 k-mesh, a smearing of 0.2 eV, coarser grids, larger cores for a host's late metals, and plane waves that fade out around 390 eV. r²SCAN's energies are single points at those structures, on a 5×4×4 mesh (interpolated from a coarser one) with that cutoff at 510 eV and a search for lower electronic and magnetic states, and are extrapolated from a smearing of 0.1 eV to none. PBEsol, RPBE and optB86b-vdW gave single points on the coarse mesh, with spin only where r²SCAN has moments and with those structures stretched to each one's own lattice, and take r²SCAN's correction for the mesh. Tantalum has 13 valence electrons.", "definitions": "A solution energy is that of putting one guest atom in the crystal, and is positive where that costs energy. The guest comes from body-centred cubic Na. A removed host atom goes to a reservoir at either of two limits. Each is where the host meets that pure element (body-centred cubic Ta; N₂ gas) or, if that comes first, where the other element's vacancies cost nothing. Each method has its own limits, which are named as in r²SCAN. These are outer bounds, which ignore antisites, the host's other compounds and any that the guest would form. A relaxation volume is by how much the defect would swell the crystal at a fixed shape (which the bulk modulus also assumes), from the cell's pressure. The strain energy is roughly what that swelling would take off the solution energy, and hasn't been taken off. A route's highest saddle includes the making of any vacancy, and so is its activation energy in equilibrium, along its easiest direction. Routes and sites that aren't listed aren't compared, and may be lower.", "known_errors": "These solution energies haven't been checked against measurements. Interstitials' barriers in compounds haven't been checked against measurements. In compounds, activation energies were on average 51% off the measured ones, and 9 of 10 were too high. That misses our mark for the values. In tests, a final mesh 1.6 times as dense moved 9 solution energies by 0.03 eV on average (0.9% of their size, and 0.06 eV at most). Cells of twice the size moved 15 solution energies by 0.05 eV on average (1.4% of their size, and 0.19 eV at most). VASP in our DFT code's place moved 9 solution energies by 0.01 eV on average (0.3% of their size, and 0.03 eV at most).", "doubts": ["Some of these results are doubtful; see the notes after them."], "host": {"name": "ε-TaN", "structure": "the hexagonal ε phase", "space_group": "P-62m (189)", "r²SCAN lattice constants, Å": [5.201, 5.201, 2.909], "r²SCAN bulk modulus, GPa": 324, "supercell": "270 sites, at least 14.55 Å from their images", "formation energy, eV per atom": {"r²SCAN": -1.35, "PBEsol": -1.34, "RPBE": -0.98, "optB86b-vdW": -1.34}, "r²SCAN mean Bader charges, e": {"Ta": 1.72, "N": -1.72}, "r²SCAN chemical potentials, in eV from the pure elements'": {"Ta-rich": {"Ta": 0.0, "N": -2.7}, "N-rich": {"Ta": -2.7, "N": 0.0}}}, "sites": {"on the Ta site": {"solution energy, eV": {"against pure Ta": {"r²SCAN": 1.93, "PBEsol": 2.25, "RPBE": 1.89, "optB86b-vdW": 2.01}, "Ta-rich": {"r²SCAN": 1.93, "PBEsol": 2.25, "RPBE": 1.89, "optB86b-vdW": 2.01}, "N-rich": {"r²SCAN": -0.77, "PBEsol": -0.44, "RPBE": -0.07, "optB86b-vdW": -0.67}}, "agreement": "r²SCAN, PBEsol, RPBE and optB86b-vdW put its value against pure Ta from 1.89 to 2.25 eV, a spread of 19% of r²SCAN's value.", "in r²SCAN": {"guest's nearest atoms' distances, Å": {"N": [2.25, 2.25, 2.25, 2.25, 2.25, 2.25], "Ta": [2.87, 2.87]}, "guest's Bader charge, e": 0.82, "guest's Bader volume, Å³": 5.9, "guest's moment, μB": 0.0, "relaxation volume, Å³": 0.7, "those distances in the perfect crystal, Å": {"N": [2.16, 2.16, 2.16, 2.16, 2.16, 2.16]}, "guest's distance from the site, Å": 0.0, "largest move of a host atom, Å": 0.09, "strain energy of the fixed cell, eV": 0.0, "atoms around the guest (x y z from it, Å)": "N -0.56 -1.56 -1.52; N -1.07 1.26 -1.52; N -0.56 -1.56 1.52; N -1.07 1.26 1.52; N 1.63 0.30 -1.52; N 1.63 0.30 1.52; Ta 0.00 0.00 -2.87; Ta 0.00 0.00 2.87; Ta -0.01 -2.96 0.00; Ta -2.56 1.49 0.00; Ta 2.57 1.48 0.00; Ta 2.59 -1.48 -1.45; Ta 2.59 -1.48 1.45; Ta -0.01 2.99 -1.45; Ta -0.01 2.99 1.45; Ta -2.58 -1.50 -1.45; Ta -2.58 -1.50 1.45", "each Wyckoff site's energy over the lowest, with the quicker settings, eV": [["1a", 1.06], ["2d", 0.0]]}}, "added, as an interstitial": {"solution energy, eV": {"r²SCAN": 9.7, "PBEsol": 9.67, "RPBE": 9.69, "optB86b-vdW": 9.4}, "agreement": "r²SCAN, PBEsol, RPBE and optB86b-vdW put it from 9.40 to 9.70 eV, a spread of 3% of r²SCAN's value.", "in r²SCAN": {"form": "The guest lies off the sites, 1.9 Å from the nearest.", "guest's nearest atoms' distances, Å": {"N": [2.24, 2.24, 2.24, 2.24, 2.43, 2.43], "Ta": [2.27, 2.27, 2.32, 2.32]}, "guest's Bader charge, e": 0.72, "guest's Bader volume, Å³": 5.2, "guest's moment, μB": 0.0, "relaxation volume, Å³": 12.5, "atoms around the guest (x y z from it, Å)": "N 0.22 -1.69 -1.46; N 0.22 1.69 -1.46; N 0.22 -1.69 1.46; N 0.22 1.69 1.46; Ta 1.43 0.00 -1.76; Ta 1.43 0.00 1.76; Ta -1.62 -1.66 0.00; Ta -1.62 1.66 0.00; N -1.97 0.00 -1.42; N -1.97 0.00 1.42; Ta 1.22 -2.96 0.00; Ta 1.22 2.96 0.00", "strain energy of the fixed cell, eV": 0.05}}}, "compared": {"Ta-rich": {"lowest of these sites": {"r²SCAN": "Ta site", "PBEsol": "Ta site", "RPBE": "Ta site", "optB86b-vdW": "Ta site"}, "each route's highest saddle over the guest on its lowest site, eV": {"as an interstitial": {"r²SCAN": 9.25, "PBEsol": 9.02, "RPBE": 9.1, "optB86b-vdW": 8.93}, "by Ta vacancies": {"r²SCAN": 7.33, "PBEsol": 7.56, "RPBE": 6.38, "optB86b-vdW": 7.3}}, "lowest of these routes": {"r²SCAN": "by Ta vacancies", "PBEsol": "by Ta vacancies", "RPBE": "by Ta vacancies", "optB86b-vdW": "by Ta vacancies"}}, "N-rich": {"lowest of these sites": {"r²SCAN": "Ta site", "PBEsol": "Ta site", "RPBE": "Ta site", "optB86b-vdW": "Ta site"}, "each route's highest saddle over the guest on its lowest site, eV": {"as an interstitial": {"r²SCAN": 11.95, "PBEsol": 11.7, "RPBE": 11.06, "optB86b-vdW": 11.61}, "by Ta vacancies": {"r²SCAN": 4.63, "PBEsol": 4.87, "RPBE": 4.41, "optB86b-vdW": 4.62}}, "lowest of these routes": {"r²SCAN": "by Ta vacancies", "PBEsol": "by Ta vacancies", "RPBE": "by Ta vacancies", "optB86b-vdW": "by Ta vacancies"}}}, "notes_on_the_results": {"doubts": ["The route as an interstitial has doubts, which its own record lists.", "The route by Ta vacancies has doubts, which its own record lists."]}, "run_times": ["r²SCAN relaxation of the perfect supercell, in our DFT code (270 atoms): 568 s on 16 vCPUs (AMD EPYC).", "r²SCAN single points at the full cutoff, on the fine mesh with a search for lower electronic states, and on the coarse mesh, in our DFT code (270 atoms): 63 s on one H200.", "single points in PBEsol, RPBE, optB86b-vdW, in our DFT code, 2 runs (270 atoms): 1,193 to 4,323 s each on 8 vCPUs (AMD EPYC, Intel Xeon).", "relaxations of a reference crystal or molecule in each functional, in our DFT code, 8 runs (1 to 6 atoms): 5 to 84 s each on 8 vCPUs (AMD EPYC, Intel Xeon).", "a search for single sites' forms with the learned potential PET-OMat-S 1.0, which only proposes structures (270 atoms): 249 s on 4 vCPUs (Intel Xeon).", "r²SCAN relaxations of one site, in our DFT code (270 atoms): 4,056 s on 8 vCPUs (Intel Xeon).", "r²SCAN single points at the full cutoff, on the fine mesh with a search for lower electronic states, and on the coarse mesh, in our DFT code, 4 runs (270 to 271 atoms): 78 to 91 s each on one H100.", "a search for forms and paths with the learned potential PET-OMat-S 1.0, which only proposes structures (271 atoms): 2,012 s on 8 vCPUs (Intel Xeon).", "a stretch of the search for the lowest path, which is many r²SCAN relaxations and elastic bands, in our DFT code, 6 runs (271 atoms): 2,984 to 6,618 s each on 16 vCPUs (AMD EPYC, Intel Xeon).", "a stretch of the search for the lowest path, which is many r²SCAN relaxations and elastic bands, in our DFT code (271 atoms): 697 s on one H100.", "single points in PBEsol, RPBE, optB86b-vdW, in our DFT code (271 atoms): 53 s on one H100."]}